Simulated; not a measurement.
{"formula": "YRuRhSn", "space_group": "F-43m", "property": "Mössbauer parameters", "of": {"nucleus": "119Sn"}, "method": {"name": "r²SCAN", "program": "dft", "known_error": "In our tests its isomer shifts missed 27 measured ones by 0.12 mm/s on average, and its splittings were typically a quarter off, and too large for tin(II)."}, "notes": ["The parameters are for atoms at rest. Velocities are for the γ ray of 23.87 keV.", "The isomer shift is against CaSnO₃ or SnO₂, from the density at the nucleus by a straight line that is fitted to the measured shifts of 27 sites. How well it ranks similar crystals hasn't been tested.", "The values leave out spin–orbit coupling."], "values": {"sites": {"Sn": {"isomer_shift_mm_per_s": 1.44, "quadrupole_splitting_mm_per_s": 0}}}, "structure": {"cell": {"a": 6.576}, "sites": [["Y", "4a", 0, 0, 0], ["Ru", "4c", 0.25, 0.25, 0.25], ["Rh", "4d", 0.75, 0.75, 0.75], ["Sn", "4b", 0.5, 0.5, 0.5]], "relaxed_in": "r²SCAN", "starting_structure": "a calculated one from the Alexandria database"}, "ground_state": {"method": "r²SCAN", "program": "dft", "energy_above_hull_meV_per_atom": 76, "magnetic_order": "none"}, "notes_on_the_results": {"notes": ["By Löwdin's projections, Sn's valence shell holds 1.26 s and 2.75 p electrons. These counts move charge from anions to cations, so they compare only between sites with like neighbours, and to about 0.03 electron. In a few test crystals an s electron was worth about +3.6 mm/s of shift, and a p electron −0.4."]}, "run_times": {"this_property": ["r²SCAN single point with electric field gradients, 2 runs (4 atoms): 15 s (18×18×18 k-mesh) and 28 s (24×24×24 k-mesh) on 4 vCPUs (AMD EPYC).", "r²SCAN single point (4 atoms, 14×14×14 k-mesh): 16 s on 4 vCPUs (AMD EPYC).", "Together these used 3.9 vCPU-minutes."]}}